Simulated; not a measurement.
{"formula": "Ti4CuAu3", "space_group": "P4mm", "property": "electric field gradients and quadrupole couplings", "method": {"name": "r²SCAN", "program": "dft", "known_error": "These runs use's own PAW data, which differ from the ground state's."}, "notes": ["The gradients are for atoms at rest. Vzz is the tensor's principal value of largest size. A coupling is the size of eQVzz/h, for the isotope's tabulated quadrupole moment Q (Stone, IAEA, INDC(NDS)-0833, 2021). A site's number counts its element's sites in the structure's order.", "Spin–orbit coupling is left out, which can move the gradients at and beside Au. In our tests it moved some heavy elements' by next to nothing, and Bi's in Bi₂Se₃ by over half."], "caution": "Some of these results are doubtful; see the notes after them.", "values": {"sites": {"Ti1": {"Vzz_1e21_V_per_m2": 2.25, "asymmetry": 0.0, "isotope": "49Ti", "quadrupole_coupling_size_MHz": 13.4, "highest_NQR_line_MHz": 2.88}, "Ti2": {"Vzz_1e21_V_per_m2": 2.09, "asymmetry": 0.0, "isotope": "49Ti", "quadrupole_coupling_size_MHz": 12.5, "highest_NQR_line_MHz": 2.68}, "Ti3": {"Vzz_1e21_V_per_m2": 2.31, "asymmetry": 0.91, "isotope": "49Ti", "quadrupole_coupling_size_MHz": 13.8, "highest_NQR_line_MHz": 2.69}, "Cu": {"Vzz_1e21_V_per_m2": -2.88, "asymmetry": 0.0, "isotope": "63Cu", "quadrupole_coupling_size_MHz": 15.3, "highest_NQR_line_MHz": 7.65}, "Au1": {"Vzz_1e21_V_per_m2": -18.7, "asymmetry": 0.0, "Vzz_axis": "along c", "isotope": "197Au", "quadrupole_coupling_size_MHz": 248, "highest_NQR_line_MHz": 124}, "Au2": {"Vzz_1e21_V_per_m2": -19.8, "asymmetry": 0.32, "Vzz_axis": "along c (towards a neighbouring Ti)", "isotope": "197Au", "quadrupole_coupling_size_MHz": 261, "highest_NQR_line_MHz": 133}}}, "structure": {"cell": {"a": 4.63, "c": 6.047}, "sites": [["Ti", "1a", 0, 0, 0], ["Ti", "1b", 0.5, 0.5, 0.0077], ["Ti", "2c", 0.5, 0, 0.7306], ["Cu", "1a", 0, 0, 0.5021], ["Au", "1b", 0.5, 0.5, 0.5108], ["Au", "2c", 0.5, 0, 0.2405]], "relaxed_in": "r²SCAN", "starting_structure": "a calculated one from the Open Quantum Materials Database"}, "ground_state": {"method": "r²SCAN", "program": "dft", "energy_above_hull_meV_per_atom": 18, "magnetic_order": "none"}, "notes_on_the_results": {"notes": ["By Löwdin's projections in the DFT code, Au1's d orbitals hold 9.56 electrons, and dxy + dx²−y² − (dxz + dyz)/2 − dz² is +0.01, with z along the axis of Vzz; Au2's d orbitals hold 9.59 electrons, and dxy + dx²−y² − (dxz + dyz)/2 − dz² is +0.03, with z along the axis of Vzz. These counts move charge from anions to cations, so they compare only between sites with like neighbours, and to about 0.03 electron. A positive imbalance makes Vzz more positive, but uneven p orbitals, which aren't counted, often outweigh it.", "The gradient at Au1 and Au2 is less sure than the known error says. Those of linear gold(I) were 11 to 38% too small, and those of square-planar gold(III) up to 1.9 mm/s off, most of all where the measured one is near zero.", "At Ti1, Ti2, Ti3 and Cu, a coarser mesh of k-points may change the gradient by up to a quarter, or by 0.04 × 10²¹ V/m² where it is small.", "Where the asymmetry is near 1, Vzz's sign and axis say little."]}, "run_times": {"this_property": ["r²SCAN single point with electric field gradients (8 atoms, 2,916 k-points): 55 s on 4 vCPUs (Intel Xeon).", "r²SCAN single point with electric field gradients on a coarser k-mesh as a check (8 atoms, 1,372 k-points): 72 s on 4 vCPUs (Intel Xeon).", "r²SCAN single point (8 atoms, 648 k-points): 44 s on 4 vCPUs (AMD EPYC).", "Together these used 11 vCPU-minutes."]}}